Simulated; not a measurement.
{"formula": "Ir2S3", "space_group": "Pbcn", "property": "point defect", "of": {"defect": "F on S's site", "site": ["S", "4c", 0, 0.5452, 0.25]}, "method": {"name": "DD-RSH-CAM supercell at one k-point, with the atoms held where r²SCAN left them after a search in PBEsol, and corrected for its size", "program": "VASP 6.6.1, with our DFT code for the band gap and the permittivities, our DFT code for the step to the valence-band top, and pydefect 0.10.1 for the correction", "known_error": "Seventeen donors' levels were 0.19 eV from measured ones on average, but the six deeper than 0.1 eV were 0.4 off and the worst 1.7. Any check of this hybrid's levels against measurement, here or in the notes, used r²SCAN's step from the supercell's highest filled level to the valence-band top. None was repeated with the hybrid's own step, which is used here. That step is calculated in our DFT code, and is taken to be the same in VASP."}, "notes": ["Charges from +1 to −1 were calculated, in a supercell of 80 atoms whose images lie 12.1 Å apart. There, at one mean-value k-point, away from Γ, VASP relaxed nine defect structures with PBEsol, and then, with r²SCAN, the best at each charge that the defect held. A relaxation stops, often at its first step in the second functional, once it is predicted to gain under 4 meV more in the first or 8 meV in the second, and that gain is counted. One that runs out of steps may have up to 50 meV left. The size correction (after Kumagai and Oba) uses a static permittivity of 16.7 to 18.4 by axis. Of two sites it is on the one that is lowest at a charge of +1, by 0.33 eV in PBEsol. Its other charges were started only there, and on another site its levels may differ.", "Only the nearest neighbours are listed, so longer bonds may be left out."], "caution": "Some of these results are doubtful; see the notes after them.", "values": {"host_band_gap_eV": 1.59, "stable_charges": null, "transition_levels": [{"charges": "+1/0", "above_valence_band_eV": 0.81, "below_conduction_band_eV": 0.78}, {"charges": "0/-1", "above_valence_band_eV": null, "below_conduction_band_eV": null}]}, "structure": {"cell": {"a": 8.502, "b": 6.027, "c": 6.167}, "sites": [["Ir", "8d", 0.1078, 0.2493, 0.0297], ["S", "4c", 0, 0.5452, 0.25], ["S", "8d", 0.1502, 0.1093, 0.391]], "relaxed_in": "r²SCAN", "starting_structure": "a calculated one from the Materials Project"}, "ground_state": {"method": "r²SCAN", "program": "our DFT code", "energy_above_hull_meV_per_atom": 0, "magnetic_order": "none"}, "notes_on_the_results": {"notes": ["VASP then ran DD-RSH-CAM on three of the defect's structures and on the perfect cell, with the atoms held. Those are the states that were stable in r²SCAN or might become so, and the hybrid hasn't tested any other charge. The valence-band top is the perfect cell's highest level, moved by DD-RSH-CAM's own step from its k-point to the true top, and the gap of 1.6 eV is DD-RSH-CAM's by our DFT code. These values leave out spin–orbit coupling, which narrows the ground state's gap by 0.04 eV. The step from the perfect cell's highest filled level to the valence-band top is 0.36 eV, by two DD-RSH-CAM runs in our DFT code on r²SCAN's structures: the perfect supercell at its one k-point, and the crystal's own cell on a k-mesh. Having only one k-point shifts that level, usually downwards through the exact exchange, and counting the step from it cancels that error. DD-RSH-CAM's share of exact exchange falls from 100% at short range to 6% at long range, which is the inverse of the crystal's electronic permittivity, and is half way between at 0.3 Å. Where a band edge is made of d levels whose shell isn't full, DD-RSH-CAM's gap can be far too wide: by 1 to 3 eV in the monoxides from MnO to NiO (Liu et al., 2020, J. Phys.: Condens. Matter 32, 015502). In our tests it is 0.7 eV too wide in TiO₂, whose shell is empty, and in LiCoO₂, whose cobalt has no moment, it is 6.5 eV where HSE06 gives 4.2.", "A carrier is widely spread in the hybrid. In so small a cell its exchange with itself and the size correction then make its level too deep, so that isn't settled.", "As the Fermi level rises through the gap, the defect's charge seems to go from +1 to 0, then −1. (+1/0) lies 0.81 eV above the valence-band top and 0.78 eV below the conduction-band bottom. (0/−1) isn't settled, and came out 1.16 eV above the valence-band top and 0.43 eV below the conduction-band bottom.", "Counting from the valence-band top, the study from r²SCAN's energies, in HSE06's gap of 1.8 eV, has (+1/0) at 1.29 eV; (0/−1) at 1.58 eV. That puts (+1/0) 0.49 eV and (0/−1) 0.20 eV below HSE06's conduction-band bottom. Not all of that study's levels are settled.", "At a charge of +1, it has 4 Ir at 2.22 to 2.65 Å, where S had 4 Ir at 2.31 to 2.42 Å. At a charge of 0, with one unpaired electron and 50% of the atoms' spin on two Ir, it has 4 Ir at 2.21 to 2.69 Å, where S had 4 Ir at 2.31 to 2.42 Å, and lies 0.3 Å off the site. At a charge of −1, it has 2 Ir at 2.19 Å, where S had 4 Ir at 2.31 to 2.42 Å (of which 2 Ir are now 2.75 Å away), and lies 0.3 Å off the site.", "At a charge of −1 a carrier has a wide orbital, which in so small a cell gains up to 0.11 eV too much by exchange with itself, so it may be bound that much less.", "This method has missed carriers that trap themselves on low-spin Co in its oxides, so it may miss one on Ir here, and a level near a band edge may in truth be deeper. At a charge of −1 the extra electrons spread widely from each of the search's usual starting structures that settled in PBEsol, whose conduction band lies too low. A DX centre isn't ruled out.", "Another form of this crystal is 1 meV per atom lower, so this one may be unstable to a distortion that this supercell can't hold.", "The remaining notes are on the crystal's structure and ground state.", "At its size, the gap in r²SCAN is typically 20 to 40% too narrow, by our tests, and can be under half the real one."]}, "run_times": {"this_property": ["Our DFT code, r²SCAN DFPT permittivity and Born charges with their ground state (20 atoms, 72 k-points, further k-points of its own for the field's response): 71 s on 16 vCPUs (AMD EPYC).", "Our DFT code, RPA@r²SCAN dielectric matrix at one q-point with its ground state (20 atoms, 2 k-points, 1,318 empty bands, 150 eV screening cutoff): 34 s on 16 vCPUs (AMD EPYC).", "Our DFT code, DD-RSH-CAM single point (20 atoms, 64 k-points): 4.1 min on 16 vCPUs (AMD EPYC).", "Our DFT code, DD-RSH-CAM's screened stand-in single point with band energies (20 atoms, 64 k-points, bands at 3 k-points): 6.2 min on 16 vCPUs (AMD EPYC).", "Our DFT code, r²SCAN single point (20 atoms, 36 k-points): 16 s on 4 vCPUs (AMD EPYC).", "Our DFT code, HSE06 single point with band energies (20 atoms, 64 k-points, bands at 3 k-points): 4.0 min on 16 vCPUs (AMD EPYC).", "Our DFT code, r²SCAN single point with band energies (20 atoms, 64 k-points, bands at 4 k-points): 18 s on 4 vCPUs (AMD EPYC).", "Our DFT code, r²SCAN DFPT Γ-point phonons, permittivity and Born charges with their ground state (20 atoms, 72 k-points, further k-points of its own for the field's response): 2.4 min on 16 vCPUs (AMD EPYC).", "pydefect, finite-size charge corrections, 11 runs: 2 to 4 s each on 4 vCPUs, summing to 27 s.", "Our DFT code, DD-RSH-CAM single point of the perfect supercell for the step to the valence-band top (80 atoms, 1 k-point): 48 s on 16 vCPUs (Intel Xeon).", "Our DFT code, DD-RSH-CAM single point with band edges for the step to the valence-band top (20 atoms, 48 k-points): 46 s on 16 vCPUs (Intel Xeon).", "Its runs, timed or not, include those on the perfect crystal, and the semilocal search for the defect's structures."]}}